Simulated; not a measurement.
{"step": "Ti(CH3)Cl2* → TiCl2* + CH3*", "face": "C49-TiSi₂(021)", "about": "Part of a network of reactions for the thermal atomic layer deposition of TiSi2 on itself. The slab was cut from the crystal at rev-vdW-DF2's lattice (a = 3.537, b = 13.585, c = 3.572 Å), and is 8.6 Å thick, with its lowest 56% of atoms held and Si outermost. In rev-vdW-DF2 it had the lowest surface energy, by only 0.1%, of 34 endings of 9 low-index faces that aren't polar, each in its smallest cell, at chemical potentials midway between those of the film's equilibria with its two neighbouring solids. In rev-vdW-DF2's tests of this slab with Cl, CO and an adatom, a finer k-mesh than the energies' moved an energy of adsorption by up to 0.010 eV (0.7%), a wider cell (where the site was the same) by 0.01 eV (0.8%), and more held layers by 0.04 eV (3.3%), where the percentages are of those energies' mean size. By rev-vdW-DF2's static energies this ending would take up more Si even at the film's Si-poor limit, so a lone fragment here binds to a face that would probably be partly covered. The solid TiSi2 of a cycle's reactions is the usual form, against which this one's static energy is -0.015 eV an atom in rev-vdW-DF2. The film is taken to be this form of the crystal, though it may grow in another, or be amorphous.", "method": "Plane-wave PAW DFT in our DFT code. rev-vdW-DF2 made the structures and vibrations, from starts that learned potentials proposed, and r²SCAN+rVV10, optB88-vdW and RPBE are single points on those structures. optB88-vdW is close kin to rev-vdW-DF2, so their agreement shows little, and RPBE has no dispersion, so it binds large fragments too weakly. A star marks what is adsorbed. Each fragment is alone in its cell on a clean face, where a film that grows is crowded and rough. Energies are electronic, with no zero-point energy unless they say so. The slab is Ti30Si60, with its lowest 50 atoms held, in a cell of 1.36 nm² by 25 Å, with a dipole correction. Its k-mesh is 2×2 shifted for structures and 3×3 for energies, which are extrapolated from a Gaussian smearing of 0.2 eV. Each energy had a search for lower electronic states. rev-vdW-DF2's also tested for a magnet, and the other methods have spin only where it found one. Wavenumbers are with the slab held still, so by the reduced mass the stretch of a bond to one of its atoms is too low, by up to about half where that atom is much the lighter. Reactants and products are each at their lowest found, and apart, from runs that aren't among those timed here. Atoms count as bonded within 1.22 times the sum of their covalent radii plus 0.1 Å, and hollows of different stacking aren't told apart.", "search": "The learned potential PET-MAD began 18 scans and 40 guesses with the bonds half made, and refined the lowest, which it also tried at 24 other places. Another learned potential climbed from 32 copies of the lowest tops. DFT tried 2 of the lowest paths, and a lower one may exist. Moves between sites and conformers are taken to be faster than the step. One calculator jumped between all these structures, which is the likely cause of any warning on its trajectory's energy.", "known_errors": ["Against 15 barriers of small molecules on Ru, Rh, Ir and NiAl, derived from measurements (three are those of functionals that match molecular beams, one of them RPBE), the mean absolute error was 0.41 eV (46% of the mean size) in rev-vdW-DF2, 0.50 (55%) in r²SCAN+rVV10, 0.35 (39%) in optB88-vdW and 0.16 (18%) in RPBE. On average rev-vdW-DF2 put the 7 from the gas 0.56 eV (77%) too low, the 5 splittings on the surface 0.29 eV (31%) too low and the 3 recombinations 0.28 eV (22%) too high. In rev-vdW-DF2, 29 differences between them of over 0.2 eV (0.87 on average) were 58% off, and 86% had the right sign. So rev-vdW-DF2 missed our pass mark (0.2 eV and 25%, with differences under 50% off and 85% right in sign). RPBE met it. Trends between faces are barely tested. No measured case had a halogen, a precursor or a large ligand, or was on Mo or a silicide.", "In all 26 whole reactions that were checked against tabulated enthalpies (of metal halides, carbonyls and RuO₄), all four methods put the way from the gaseous precursor to the film too far uphill, by a mean 1.6 to 1.9 eV a molecule (47% to 57% of the mean size). Their spread doesn't show this error, and how it's shared among the steps is unknown.", "A random 162 steps were searched again on PET-MAD alone, about three times as hard and from another seed. In rev-vdW-DF2 its top was over 0.1 eV lower (about 14% of a typical barrier) in 24, and that much higher in 11. Only 10 of the lower ones were converged saddles that lead to the products, and those were at most 0.5 eV lower.", "As a test of the program alone, VASP made r²SCAN+rVV10 single points on the same structures for 1099 steps of smaller fragments without spin. Its barriers differed from our DFT code's by a mean 0.004 eV (0.6% of their mean size), and by at most 0.03."], "outcome": "The top is a saddle that was converged on DFT's forces, with a negative curvature along its mode. DFT relaxations from its two sides gave the structures before and after it. Those could stop at 0.05 eV/Å, so either may be a shelf and no true minimum.", "top_above_the_reactants_eV": {"rev-vdW-DF2": 0.25, "r²SCAN+rVV10": 0.27, "optB88-vdW": 0.23, "RPBE": -0.09, "range": "0.36 eV, 171% of their mean size (0.04 eV without RPBE)"}, "reaction_energy_eV": {"rev-vdW-DF2": -0.71, "r²SCAN+rVV10": -0.74, "optB88-vdW": -0.63, "RPBE": -0.91, "range": "0.28 eV, 37% of their mean size (0.11 eV without RPBE)", "signs": "agree"}, "rates": {"about": "By transition-state theory, at kT/h over the highest in free energy of the top and the two sides, with no tunnelling, diffusion or count of equivalent paths. Where two fragments meet, a constant is per site, and is to be multiplied by both coverages. The adsorbate's atoms vibrate harmonically on a rigid slab, with imaginary modes and those under 50 cm⁻¹ raised to that, which understates the entropy of what is loosely bound.", "°C": [200, 300, 400], "forward": {"rev-vdW-DF2_zero_point_change_to_the_top_eV": -0.03, "rev-vdW-DF2_prefactor_over_the_top_at_300_°C_per_s": "1.0e+13", "log10_rate_constant_per_s": {"rev-vdW-DF2": [10.7, 11.1, 11.4], "r²SCAN+rVV10": [10.4, 10.9, 11.2], "optB88-vdW": [10.8, 11.2, 11.5], "RPBE": [13.0, 13.1, 13.1], "range": [2.6, 2.2, 1.9], "range_without_RPBE": [0.4, 0.3, 0.3]}}, "backward": {"rev-vdW-DF2_zero_point_change_to_the_top_eV": -0.02, "rev-vdW-DF2_prefactor_over_the_top_at_300_°C_per_s": "3.9e+12", "log10_rate_constant_per_s": {"rev-vdW-DF2": [2.6, 4.3, 5.6], "r²SCAN+rVV10": [2.0, 3.9, 5.2], "optB88-vdW": [3.6, 5.2, 6.3], "RPBE": [2.7, 4.5, 5.8], "range": [1.6, 1.3, 1.1], "range_without_RPBE": [1.6, 1.3, 1.1]}}}, "in_rev-vdW-DF2": {"apart": {"Ti(CH3)Cl2*": "Ti to 3 Si and 3 Ti; C to 1 Si; Cl to 2 Ti", "TiCl2*": "Ti to 3 Si and 2 Ti; Cl to 1 Ti", "CH3*": "C to 1 Si; H to 1 Ti"}, "along_the_path": {"before": {"eV_against_the_top_on_the_structures_mesh": -0.09, "parting_Ti1–C2_Å": 2.54, "bonded": "Ti to 2 Si and 1 Ti; C to 1 Si; H to 1 Ti"}, "top": {"eV_against_the_top_on_the_structures_mesh": 0.0, "parting_Ti1–C2_Å": 3.02, "bonded": "Ti to 2 Si and 1 Ti; C to 1 Si and 1 Ti; H to 1 Ti"}, "after": {"eV_against_the_top_on_the_structures_mesh": -0.13, "parting_Ti1–C2_Å": 3.56, "bonded": "Ti to 4 Si and 1 Ti; C to 1 Si and 1 Ti; H to 1 Ti; Cl to 1 Si"}}, "at_the_top": {"bonds_to_the_slab_Å": {"Ti1–Si(s)": [2.45, 2.67], "Ti1–Ti(s)": [3.0], "C2–Si(s)": [1.95], "C2–Ti(s)": [2.56], "H3–Ti(s)": [2.02]}, "own_bonds_Å": {"C2–H3": 1.14, "C2–H4": 1.1, "C2–H5": 1.11, "Ti1–Cl6": 2.24, "Ti1–Cl7": 2.23}, "bader_charge_e": -0.37, "bader_charges_e": {"Ti1": 1.45, "C2": -0.73, "H3": -0.04, "H4": 0.07, "H5": 0.03, "Cl6": -0.58, "Cl7": -0.56}, "work_function_eV": {"clean": 4.95, "with_it": 5.16}, "d_band_centre_of_the_bonded_atoms_when_clean_eV": 1.01, "largest_move_of_a_slab_atom_Å": 0.19, "wavenumbers_cm-1": "28i 46 65 78 91 151 156 183 218 266 381 415 486 700 823 1279 1297 1439 2529 2914 3027", "structure_Å": "Ti1 0.00 0.00 1.52; C2 1.33 2.68 1.11; H3 2.15 3.47 0.97; H4 0.54 3.20 1.66; H5 1.86 1.98 1.79; Cl6 0.97 -1.51 2.85; Cl7 -1.27 1.36 2.75; Ti(s) 0.68 -0.76 -1.31; Si(s) 0.55 1.76 -0.41; Si(s) -1.83 -0.86 0.13; Ti(s) 2.25 3.74 -1.03"}}, "notes": ["In RPBE the top lies below the reactants or the products, so the barrier is only the rise to the higher of those."], "doubts": ["Some of these results are doubtful; see the notes after them."], "notes_on_the_results": {"doubts": ["Ti(CH3)Cl2* moves an atom of the slab by 1.48 Å, so it doesn't simply lie on the face as that was cut."]}, "run_times": ["a search for a fragment's poses with the learned potential PET-MAD (97 atoms): 465 s on 16 vCPUs (Intel Xeon).", "a search for a step's saddles with the learned potential PET-MAD (97 atoms): 891 s on 16 vCPUs (AMD EPYC).", "rev-vdW-DF2 search for a saddle and its ends in our DFT code, with the learned potential PET-MAD choosing the steps (97 atoms): 488 s on 16 vCPUs (AMD EPYC).", "rev-vdW-DF2 relaxation of a slab in our DFT code (90 atoms): 52 s on 16 vCPUs (Intel Xeon).", "rev-vdW-DF2 single point on a slab in our DFT code, with a search for lower electronic states, 3 runs (90 to 97 atoms): 31 to 389 s each on 16 vCPUs (AMD EPYC, Intel Xeon).", "r²SCAN+rVV10 single point on a slab in our DFT code, with a search for lower electronic states, 2 runs (90 to 97 atoms): 119 to 513 s each on 16 vCPUs (AMD EPYC, Intel Xeon).", "optB88-vdW single point on a slab in our DFT code, with a search for lower electronic states, 2 runs (90 to 97 atoms): 33 to 70 s each on 16 vCPUs (AMD EPYC).", "RPBE single point on a slab in our DFT code, with a search for lower electronic states, 2 runs (90 to 97 atoms): 44 to 47 s each on 16 vCPUs (AMD EPYC).", "searches for saddles and their ends with a learned potential, and not DFT (97 atoms): 28 s on one shared H100.", "rev-vdW-DF2 force constants of an adsorbate by finite differences in our DFT code, 2 runs (97 atoms): 338 to 536 s each on 16 vCPUs (AMD EPYC, Intel Xeon)."]}